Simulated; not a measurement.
{"formula": "Sr4ZnTi3O12", "space_group": "Im-3m", "property": "band gap", "method": {"name": "HSE06, without phonons or spin–orbit coupling", "program": "dft", "known_error": "In our tests HSE06 and r²SCAN disagreed on which magnets are half-metals, as on Co₂MnSi and Co₂FeSi, and we have no test of one spin's gap against measurement."}, "notes": ["HSE06 exaggerates a metal's splitting of the spins, and can make a half-metal of one that really has no such gap, or no moments.", "The calculation keeps the crystal's symmetry, so it could miss a gap that needs orbitals or charges to order, or atoms to pair.", "The remaining notes are on the crystal's structure and ground state.", "r²SCAN can give a metal moments that are too large, or that the real one lacks, and can choose the wrong order."], "caution": "The crystal's structure or ground state is in some doubt; see the notes after the results.", "structure": {"cell": {"a": 7.841}, "sites": [["Sr", "8c", 0.25, 0.25, 0.25], ["Zn", "2a", 0, 0, 0], ["Ti", "6b", 0, 0.5, 0.5], ["O", "12d", 0.25, 0, 0.5], ["O", "12e", 0.2567, 0, 0]], "relaxed_in": "r²SCAN", "starting_structure": "a calculated one from the Alexandria database"}, "values": {"band_gap_eV": 0.0, "gap_of_one_spin_eV": 4.44, "sizes_of_the_largest_moments_within_atomic_spheres_μB": {"O": 0.23, "Zn": 0.16}}, "ground_state": {"method": "r²SCAN", "program": "dft", "energy_above_hull_meV_per_atom": 78, "band_gap_eV": 0.0, "magnetic_order": "ferromagnetic"}, "notes_on_the_results": {"notes": ["It is a half-metal in HSE06: the majority spin has a gap of 4.44 eV, with the Fermi level about 0.3 eV above the gap's lower edge.", "In r²SCAN it isn't a half-metal.", "The remaining notes are on the crystal's structure and ground state.", "Its largest moments lie on anions, and r²SCAN could have missed a gap that needs a distortion, or an order of the orbitals or charges.", "The ground state's Fermi level lies about 0.6 eV below a gap of about 2.5 eV, with 2 holes between them for every 20 atoms. The crystal's carriers and moments are those of holes in its anions' p bands. A functional without exact exchange spreads such holes too far, and so can a hybrid on the same symmetric structure. A real crystal would probably trap them, on single anions or in bonds between two, and not be a magnetic metal."]}, "run_times": {"this_property": ["HSE06 single point with band energies (20 atoms, 4×4×4 k-mesh, bands at 6 k-points, spin-polarised): 47 s on 16 vCPUs (AMD EPYC).", "PBEsol+U single point (20 atoms, 3×3×3 k-mesh, spin-polarised): 11 s on 4 vCPUs (Intel Xeon).", "HSE06 single point (20 atoms, 4×4×4 k-mesh, spin-polarised): 54 s on 16 vCPUs (AMD EPYC).", "Together these used 28 vCPU-minutes."]}}